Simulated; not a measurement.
{"fragment": "NiCp(NO)", "formula": "NiC5H5NO", "covered_by": "N(CH3)2*, 3 in the cell, or 2.9 a nm²", "abbreviations": {"Cp": "cyclopentadienyl, C5H5"}, "face": "δ-Ni₂Si(100)", "about": "Part of a network of reactions for the thermal atomic layer deposition of Ni2Si on itself. The slab was cut from the crystal at rev-vdW-DF2's lattice (a = 5.016, b = 3.715, c = 7.040 Å), and is 6.9 Å thick, with its lowest 44% of atoms held and Ni outermost. In rev-vdW-DF2 it had the lowest surface energy, by only 1 to 3%, of 57 endings of 9 low-index faces that aren't polar, each in its smallest cell, at chemical potentials midway between those of the film's equilibria with its two neighbouring solids. In rev-vdW-DF2's tests of this slab with Cl, CO and an adatom, a finer k-mesh than the energies' moved an energy of adsorption by up to 0.007 eV (0.5%), a wider cell (where the site was the same) by 0.009 eV (0.7%), and more held layers by 0.07 eV (5.0%), where the percentages are of those energies' mean size. The film is taken to be this form of the crystal, though it may grow in another, or be amorphous.", "method": "Plane-wave PAW DFT in our DFT code. rev-vdW-DF2 made the structures and vibrations, from starts that learned potentials proposed, and r²SCAN+rVV10, optB88-vdW and RPBE are single points on those structures. optB88-vdW is close kin to rev-vdW-DF2, so their agreement shows little. RPBE has no dispersion, so it binds large fragments too weakly, to the slab and to each other. A star marks what is adsorbed. Energies are electronic, with no zero-point energy unless they say so. PET-MAD ran with D3 dispersion. The slab is Ni48Si24, with its lowest 32 atoms held, in a cell of 1.05 nm² by 25 Å, with a dipole correction. Its k-mesh is 2×2 shifted for structures and 3×3 for energies, which are extrapolated from a Gaussian smearing of 0.2 eV. Each energy had a search for lower electronic states. rev-vdW-DF2's also tested for a magnet, and the other methods have spin only where it found one. In a bond or a structure the slab's atoms are marked (s) and the layer's (l), and z is from the slab's highest atom under the layer alone. Atoms count as bonded within 1.22 times the sum of their covalent radii plus 0.1 Å, and hollows of different stacking aren't told apart. Wavenumbers are with the slab held still, so by the reduced mass the stretch of a bond to one of its atoms is too low, by up to about half where that atom is much the lighter. The layer is held still too, so the stretch of a heavy atom's bond to one of its light atoms can be several times too low. The layer's copies are spectators, and whatever the equation names is added to them. Every structure has that same count, which stay whole on the slab but are arranged anew, and its energy is taken against the layer alone, as its own search arranged it, which needn't be the lowest way. What is added can squeeze the spectators into the rest of a small cell, which can cost more than on a wide face at this coverage. Only a metal atom that is added, bare or in a complex, may bond to spectators, and not if one of its ligands is their like. Any other bond to one counts as another species, and so as another step. Whether such a layer would form, or last at a process's temperature, isn't tested here.", "the_layer_alone_in_rev-vdW-DF2": {"copies_by_their_bonds": {"N to 1 Ni and 1 Si": 3}, "it_rebuilds_the_face": "It moves atoms of the slab by up to about 0.8 Å."}, "known_errors": ["Against 9 binding energies of H, O and small molecules on Ru, Rh and Ir, derived from measurements, the mean absolute error was 0.33 eV (29% of the mean size) in rev-vdW-DF2, 0.49 (43%) in r²SCAN+rVV10, 0.33 (29%) in optB88-vdW and 0.29 (25%) in RPBE. In rev-vdW-DF2, all of them were too strong. RPBE's error is mostly that of NH₃ and two alkanes, which it binds too weakly or not at all. In rev-vdW-DF2, 7 differences between them of over 0.2 eV (0.61 on average) were 25% off, and 100% had the right sign. So rev-vdW-DF2 missed our pass mark (0.2 eV and 25%, with differences under 50% off and 85% right in sign). Trends between faces are barely tested. No measured case had a halogen, a precursor or a large ligand, or was on Mo or a compound.", "In all 26 whole reactions that were checked against tabulated enthalpies (of metal halides, carbonyls and RuO₄), all four methods put the way from the gaseous precursor to the film too far uphill, by a mean 1.6 to 1.9 eV a molecule (47% to 57% of the mean size). Their spread doesn't show this error, and how it's shared among the steps is unknown.", "That check is of clean faces. Among spectators only two values were checked, water's binding among O on Ru and CO's barrier to burning among O on Rh (with 0.44 of a layer, against the measured 0.5), and the mean absolute error was 0.18 eV (20% of the mean size) in rev-vdW-DF2, 0.33 (37%) in r²SCAN+rVV10, 0.18 (21%) in optB88-vdW and 0.27 (30%) in RPBE. These are too few for a pass.", "A lower arrangement may exist. A fragment that is no step's reactant has seldom had such a start.", "Of 161 random states and tops on covered faces, a search twice as long from another seed found one lower by over 0.1 eV for 29 (18%), by 1.12 eV at most, and only a higher one for 25. It found one for 1 of the 2 that had none.", "In 14 random cases with no spin in the narrower cells, VASP's r²SCAN+rVV10 gave the saddles' heights over their two ends within 0.008 eV of this program's on average (1.0% of their mean size), and 0.04 eV at worst."], "search": "The learned potential PET-MAD relaxed 112 starts, and then 64 changes to the lowest. The starts brought the free molecule down onto the layer or into a hole in it, or took its poses from the clean face, so a lower form may lie behind a barrier. Another learned potential relaxed the lowest again. DFT relaxed 5 of the proposed structures.", "reaction": "NiCp(NO)(g) → NiCp(NO)*", "its_energy_eV": {"covered": {"rev-vdW-DF2": -2.2, "r²SCAN+rVV10": -2.5, "optB88-vdW": -2.15, "RPBE": -0.18, "range": "2.32 eV, 132% of their mean size (0.35 eV without RPBE)", "signs": "agree"}, "clean": {"rev-vdW-DF2": -2.93, "r²SCAN+rVV10": -3.27, "optB88-vdW": -2.87, "RPBE": -1.34}}, "rise_from_the_clean_face_eV": {"rev-vdW-DF2": 0.74, "r²SCAN+rVV10": 0.77, "optB88-vdW": 0.72, "RPBE": 1.16, "range": "0.44 eV, 52% of their mean size (0.05 eV without RPBE)", "signs": "agree"}, "entrance": "PET-MAD pressed the molecule through the layer onto the slab and lifted it off in several ways, and DFT relaxed only the highest point of the lowest one or two, with the height of its centre held and springs that keep its bonds from stretching far, which can raise it. A point whose layer then moved by over 0.8 Å is passed over, so the easiest way in may be lower. It lay 5.1 Å from the slab, and at -0.17 eV against the free molecule in rev-vdW-DF2. So no clear barrier over the gas was seen, but the potential may hide one further in. The layer moved by up to 0.3 Å in that relaxation, so a point further in may lie higher.", "in_rev-vdW-DF2": {"bonded": "Ni to 4 Ni and 2 Si; C to 1 Ni (×4); N to 1 Ni", "bonded_on_the_clean_face": "Ni to 3 Ni and 2 Si; C to 1 Ni (×4); N to 1 Ni", "bonds_to_the_slab_Å": {"Ni1–Si(s)": [2.3, 2.38], "Ni1–Ni(s)": [2.54, 2.58, 2.59, 2.73], "C2–Ni(s)": [2.19], "C4–Ni(s)": [2.11], "C6–Ni(s)": [2.1], "C10–Ni(s)": [2.15], "N12–Ni(s)": [1.83]}, "own_bonds_Å": {"C2–C4": 1.48, "C4–C6": 1.42, "Ni1–C8": 2.02, "C6–C8": 1.47, "C2–C10": 1.41, "C8–C10": 1.48, "Ni1–N12": 1.84, "N12–O13": 1.21}, "bader_charge_e": -0.69, "bader_charges_e": {"Ni1": 0.23, "C2": -0.12, "C4": -0.12, "C6": -0.12, "C8": -0.12, "C10": -0.12, "N12": -0.09, "O13": -0.45}, "work_function_eV": {"the_layer_alone": 3.64, "with_it": 3.88}, "wavenumbers_cm-1": "98 122 138 145 159 187 194 244 252 321 333 344 415 518 568 616 699 704 758 761 771 838 857 923 962 984 1029 1046 1216 1254 1300 1346 1390 1509 3001 3072 3090 3119 3121", "to_the_nearest_spectators_Å": ["H11–H(l) 2.10", "O13–H(l) 2.22", "N12–H(l) 2.58"], "structure_Å": "Ni1 0.00 0.00 0.44; C2 2.05 2.85 1.74; H3 2.27 3.89 1.96; C4 3.10 1.81 1.72; H5 4.14 2.02 1.95; C6 2.47 0.55 1.90; H7 2.96 -0.36 2.24; C8 1.02 0.75 2.02; H9 0.49 0.20 2.81; C10 0.80 2.21 1.95; H11 -0.08 2.69 2.38; N12 -1.62 0.07 1.31; O13 -1.92 0.38 2.44; Ni(s) -0.51 -0.80 -1.92; Ni(s) 1.25 1.07 -1.56; Si(s) 1.75 -1.08 -0.76; Si(s) -0.89 1.62 -0.93; Ni(s) 0.10 -2.65 -0.20; Ni(s) -2.47 -0.14 -0.30; Ni(s) 0.76 3.05 -0.02; Ni(s) 3.24 0.67 -0.05; H(l) -1.87 2.83 1.29; H(l) -4.07 -0.21 2.33; H(l) -2.16 -2.36 1.99"}, "doubts": ["Some of these results are doubtful; see the notes after them."], "notes_on_the_results": {"doubts": ["NiCp(NO)* has a ring that lies on the surface, and holds its Ni by only one carbon, so it's well on the way to splitting.", "NiCp(NO)* on the clean face has a ring that lies on the slab, and holds its Ni by only one carbon, so it's well on the way to splitting."]}, "run_times": ["a search for a fragment's layers with the learned potential PET-MAD (144 atoms): 4,009 s on 16 vCPUs (AMD EPYC).", "anneals by molecular dynamics, and relaxations with a learned potential, and not DFT (99 atoms): 68 s on one shared H100.", "relaxations with a learned potential, and not DFT, 2 runs (99 to 112 atoms): 1 to 2 s each on one shared H100.", "rev-vdW-DF2 relaxation of a slab in our DFT code, 10 runs (99 to 112 atoms): 47 to 716 s each on 16 vCPUs (AMD EPYC, Intel Xeon).", "rev-vdW-DF2 single point on a slab in our DFT code, with a search for lower electronic states, 7 runs (99 to 112 atoms): 27 to 1,787 s each on 16 vCPUs (AMD EPYC, Intel Xeon).", "a search for a fragment's poses with the learned potential PET-MAD (85 atoms): 647 s on 16 vCPUs (AMD EPYC).", "a search for a fragment's poses among spectators with the learned potential PET-MAD (112 atoms): 3,362 s on 16 vCPUs (Intel Xeon).", "r²SCAN+rVV10 single point on a slab in our DFT code, with a search for lower electronic states, 4 runs (99 to 112 atoms): 137 to 367 s each on 16 vCPUs (AMD EPYC, Intel Xeon).", "optB88-vdW single point on a slab in our DFT code, with a search for lower electronic states, 4 runs (99 to 112 atoms): 55 to 251 s each on 16 vCPUs (AMD EPYC, Intel Xeon).", "RPBE single point on a slab in our DFT code, with a search for lower electronic states, 4 runs (99 to 112 atoms): 34 to 57 s each on 16 vCPUs (AMD EPYC, Intel Xeon).", "rev-vdW-DF2 force constants of an adsorbate by finite differences in our DFT code, 3 runs (112 atoms): 455 to 1,269 s each on 16 vCPUs (AMD EPYC, Intel Xeon).", "rev-vdW-DF2 relaxation with a molecule's height held in our DFT code, with the learned potential PET-MAD choosing the steps, 2 runs (112 atoms): 225 to 371 s each on 16 vCPUs (Intel Xeon)."]}